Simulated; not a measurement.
{"conductor": "TiAl (L10)", "space_group": "P4/mmm (123)", "shape": "a free-standing (110) film with both faces ending in Al", "atoms_in_the_bare_cut's_repeat": "Al3Ti2", "nominal_thickness_nm_at_r²SCAN's_lattice": 0.7, "series": ["The (110) films of TiAl (L10) with both faces ending in Al", "Conductors' bare films of about 0.7 nm in thickness"], "about": "The ballistic conductance counts the channels that are open along the current, with the atoms at rest. It's the most that this perfect periodic structure could pass, with ideal contacts, and isn't a resistivity: a real line conducts far less once it's longer than a mean free path, and roughness can scatter its surface's states most.", "method": "Plane-wave PAW DFT in VASP, in r²SCAN, PBEsol and RPBE, at 450 eV, with the datasets Al and Ti_pv, about 15 Å of vacuum and no dipole correction. The structure is r²SCAN's, and in PBEsol and RPBE it's scaled evenly to that method's own bulk volume, without being relaxed again. The self-consistent run, which gives the work function, has a Gaussian smearing of 0.06 eV, and k-points that span 60 Å or more. In its fixed potential we took the bands and their slopes at 2322 k-points in r²SCAN, on a mesh that is 4 times as fine near the Fermi level. Our own script then continued each level linearly across its cell of that mesh, found the chemical potential at 300 K, and averaged the number of open channels over the electrons' energies. The bulk's values are calculated likewise, along the same direction. The nominal thickness is that of a layer that holds the conductor's atoms at the bulk's mean volume for an atom. The excess energy is at 0 K, over as much of the bulk crystal as its atoms make, with the rest as Al metal. That is a lower bound, as the conductor may form a richer compound before it can stand beside that element. 1 fΩ m² is 10⁻¹⁵ Ω m², and one quantum is 77.5 µS.", "structure_found_by": "It's a flat cut through the crystal. It keeps r²SCAN's bulk lattice along its plane, in the shortest repeat. PBEsol relaxed all its atoms, both as cut and from a shaken start with no symmetry. The shaken one ended no lower, to within 4 meV, so r²SCAN then relaxed the other. Longer repeats and other packings weren't searched, so it needn't be the lowest form, and a real film might reconstruct or break up. r²SCAN's relaxation has 0.1 eV of smearing, and k-points that span 40 Å or more. With those it also tried a start with parallel moments and one with mixed signs. The cell is 0.032 eV lower with moments, so it was relaxed again with them, and the other methods start from those. Each method's final run also started from larger moments, whose state is taken, with no further relaxation, if it's over 3 meV lower. Another magnetic order may be lower still.", "tests": "Our sums gave free electrons' exact conductance within 1% in one, two and three dimensions, but they can miscount at a node or a small gap, usually upwards, unless the mesh there is very fine. Several metals' bulk conductances are within about 1% of those that a second code, our DFT code, gave by another method, and CoSi's and CuAl2's within 3%. A finer mesh moved most tested bulks' by at most about 1%. In seven films, of Cu, Ru, Mo, NiAl, MoP, CoSi and NbAs, a cutoff of 600 eV, 5 Å more vacuum, denser k-points or a finer mesh for the bands moved r²SCAN's conductance by at most 1.1%, its excess energy by 0.4% and its work function by 0.03 eV (0.7%). ", "lab_check": "The conductance hasn't been checked against measurements. The work functions missed our check, on 24 clean faces of ten elements, in films of 1.5 nm or more, against Derry, Kern and Worth's recommended values (as arXiv:1902.07811 quotes them). On average r²SCAN's were 0.28 eV (5.9%) off, PBEsol's 0.20 eV (4.2%) and RPBE's 0.41 eV (8.7%), mostly too low, where our mark was 5%. Their changes between faces were 38 to 43% off, against a mark of 35%, though about 89% had the right sign.", "doubts": ["Its planes and directions are indexed in the four-atom, face-centred cell.", "Some of these results are doubtful; see the notes after them."], "results": {"r²SCAN": {"ballistic_conductance_along": {"[1-10]": {"in_quanta_of_2e2_over_h_per_nm_of_width": 6.78, "per_area_of_the_cross_section_per_fOhm_m2": 0.747, "the_bulk's_per_fOhm_m2": 0.841, "over_the_bulk's": 0.889, "quanta_with_the_chemical_potential_shifted_by_eV": {"-0.2": 7.19, "-0.1": 7.01, "+0.1": 6.7, "+0.2": 6.02}, "percent_in_the_up_spin": 49, "conductivity_over_the_bulk's_if_all_states_had_one_lifetime": 1.05}, "[001]": {"in_quanta_of_2e2_over_h_per_nm_of_width": 4.39, "per_area_of_the_cross_section_per_fOhm_m2": 0.484, "the_bulk's_per_fOhm_m2": 0.711, "over_the_bulk's": 0.681, "quanta_with_the_chemical_potential_shifted_by_eV": {"-0.2": 4.82, "-0.1": 4.57, "+0.1": 4.63, "+0.2": 5.05}, "percent_in_the_up_spin": 46, "conductivity_over_the_bulk's_if_all_states_had_one_lifetime": 0.566}}, "density_of_states_at_the_chemical_potential_per_eV_and_atom_of_the_conductor": 0.624, "the_bulk's_density_of_states": 0.778, "work_function_eV": 4.11, "excess_energy_eV_per_atom": 0.384, "excess_energy_per_nominal_surface_J_m2": 1.35, "moments_in_the_atoms'_spheres_muB": {"least": -0.03, "most": 0.6, "sum": 1.17}}, "PBEsol": {"lengths_scaled_by": 0.9942, "ballistic_conductance_along": {"[1-10]": {"in_quanta_of_2e2_over_h_per_nm_of_width": 8.59, "per_area_of_the_cross_section_per_fOhm_m2": 0.952, "the_bulk's_per_fOhm_m2": 0.887, "over_the_bulk's": 1.07, "quanta_with_the_chemical_potential_shifted_by_eV": {"-0.2": 6.79, "-0.1": 7.24, "+0.1": 9.38, "+0.2": 9.93}, "conductivity_over_the_bulk's_if_all_states_had_one_lifetime": 1.05}, "[001]": {"in_quanta_of_2e2_over_h_per_nm_of_width": 5.39, "per_area_of_the_cross_section_per_fOhm_m2": 0.597, "the_bulk's_per_fOhm_m2": 0.742, "over_the_bulk's": 0.805, "quanta_with_the_chemical_potential_shifted_by_eV": {"-0.2": 3.89, "-0.1": 4.12, "+0.1": 6.39, "+0.2": 7.15}, "conductivity_over_the_bulk's_if_all_states_had_one_lifetime": 0.577}}, "density_of_states_at_the_chemical_potential_per_eV_and_atom_of_the_conductor": 1.14, "the_bulk's_density_of_states": 0.891, "work_function_eV": 4.09, "excess_energy_eV_per_atom": 0.405, "excess_energy_per_nominal_surface_J_m2": 1.44, "moments_in_the_atoms'_spheres_muB": "none"}, "RPBE": {"lengths_scaled_by": 1.0112, "ballistic_conductance_along": {"[1-10]": {"in_quanta_of_2e2_over_h_per_nm_of_width": 8.02, "per_area_of_the_cross_section_per_fOhm_m2": 0.874, "the_bulk's_per_fOhm_m2": 0.842, "over_the_bulk's": 1.04, "quanta_with_the_chemical_potential_shifted_by_eV": {"-0.2": 6.49, "-0.1": 6.92, "+0.1": 9.08, "+0.2": 9.2}, "percent_in_the_up_spin": 53, "conductivity_over_the_bulk's_if_all_states_had_one_lifetime": 1.02}, "[001]": {"in_quanta_of_2e2_over_h_per_nm_of_width": 5.41, "per_area_of_the_cross_section_per_fOhm_m2": 0.59, "the_bulk's_per_fOhm_m2": 0.716, "over_the_bulk's": 0.823, "quanta_with_the_chemical_potential_shifted_by_eV": {"-0.2": 3.78, "-0.1": 4.07, "+0.1": 6.44, "+0.2": 6.85}, "percent_in_the_up_spin": 53, "conductivity_over_the_bulk's_if_all_states_had_one_lifetime": 0.607}}, "density_of_states_at_the_chemical_potential_per_eV_and_atom_of_the_conductor": 1.03, "the_bulk's_density_of_states": 0.905, "work_function_eV": 3.97, "excess_energy_eV_per_atom": 0.34, "excess_energy_per_nominal_surface_J_m2": 1.17, "moments_in_the_atoms'_spheres_muB": {"least": 0.0, "most": 0.08, "sum": 0.16}}}, "agreement_on_the_conductance_per_area": {"[1-10]": {"range_across_methods_as_percent_of_their_mean": 24, "it_is": "above the bulk's in some methods, and below it in others"}, "[001]": {"range_across_methods_as_percent_of_their_mean": 20, "it_is": "below the bulk's in every method"}}, "inside_the_film": {"about": "In r²SCAN. The shares of the conductance along [1-10] weigh each state by its projections on the atoms' spheres, which favour d orbitals.", "layers": 5, "spacings_of_the_top_layers_in_the_bulk_and_here_A": [[1.406, 1.278], [1.406, 1.433], [1.406, 1.433]], "percent_of_the_conductance_by_layer_from_the_top": [["Al", 5.1], ["Ti", 43.1], ["Al", 3.6], ["Ti", 43.1], ["Al", 5.1]]}, "structure_in_r²SCAN": {"repeat_A": [[2.8119, 0.0, 0.0], [0.0, 4.0631, 0.0]], "currents'_directions": {"[1-10]": [1.0, 0.0, 0.0], "[001]": [0.0, -1.0, 0.0]}, "atoms_A": [["Al", 0.0, 0.0, 7.589], ["Ti", 1.406, 2.032, 8.867], ["Al", 0.0, 0.0, 10.3], ["Ti", 1.406, 2.032, 11.733], ["Al", 0.0, 0.0, 13.011]], "their_moments_muB": [0.0, 0.6, -0.02, 0.6, 0.0]}, "notes_on_the_results": {"doubts": ["It has moments in r²SCAN, unlike the bulk in these runs. r²SCAN tends to overestimate a metal's moments, so they may be too large or spurious.", "The methods differ by over half on the largest moment, which is part of their spread."]}, "run_times": ["r²SCAN relaxation of a bulk crystal, in VASP, 3 runs (1 to 2 atoms): 12 to 28 s each on 16 vCPUs (AMD EPYC).", "r²SCAN bands of a bulk crystal, in VASP (2 atoms): 629 s on 16 vCPUs (Intel Xeon).", "PBEsol relaxation of a bulk crystal, in VASP, 4 runs (1 to 2 atoms): 6 to 22 s each on 16 vCPUs (AMD EPYC).", "PBEsol bands of a bulk crystal, in VASP (2 atoms): 284 s on 16 vCPUs (AMD EPYC).", "RPBE relaxation of a bulk crystal, in VASP, 4 runs (1 to 2 atoms): 6 to 23 s each on 16 vCPUs (AMD EPYC).", "RPBE bands of a bulk crystal, in VASP (2 atoms): 62 s on 16 vCPUs (AMD EPYC).", "PBEsol relaxation of a film, in VASP, 2 runs (5 atoms): 34 to 91 s each on 16 vCPUs (Intel Xeon).", "r²SCAN relaxation of a film, in VASP, 2 runs (5 atoms): 175 to 441 s each on 16 vCPUs (AMD EPYC, Intel Xeon).", "r²SCAN single point of a film, in VASP, 3 runs (5 atoms): 156 to 245 s each on 16 vCPUs (AMD EPYC).", "r²SCAN bands of a film, in VASP (5 atoms): 3,405 s on 16 vCPUs (AMD EPYC).", "r²SCAN single point of a bulk crystal, in VASP, 2 runs (1 to 2 atoms): 20 to 128 s each on 16 vCPUs (AMD EPYC).", "PBEsol bands of a film, in VASP (5 atoms): 1,040 s on 16 vCPUs (AMD EPYC).", "PBEsol single point of a film, in VASP (5 atoms): 85 s on 16 vCPUs (AMD EPYC).", "PBEsol single point of a bulk crystal, in VASP, 2 runs (1 to 2 atoms): 5 to 34 s each on 16 vCPUs (AMD EPYC).", "RPBE bands of a film, in VASP (5 atoms): 1,317 s on 16 vCPUs (AMD EPYC).", "RPBE single point of a film, in VASP (5 atoms): 84 s on 16 vCPUs (AMD EPYC).", "RPBE single point of a bulk crystal, in VASP, 2 runs (1 to 2 atoms): 36 to 37 s each on 16 vCPUs (AMD EPYC)."]}